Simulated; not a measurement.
{"formula": "C13H16FNO", "space_group": "P2_1", "property": "Bader charges", "method": {"name": "r²SCAN+rVV10, with Bader's analysis of the density", "program": "our DFT code", "known_error": "In our tests on over 100 crystals, our DFT code's and VASP's mean charges of an element differed by 0.01 e in the median, and by about 0.3 e at most, in perchlorates, where our DFT code's match a calculation with all the electrons."}, "notes": ["Sites are numbered by element in the order of the structure's list, and are given only where an element's atoms differ by 0.05 e or more.", "A Bader charge is not an oxidation state: in a salt it's usually smaller, and in an alloy it also counts how the atoms share the space.", "Our own script averages the atoms' charges, and gives any maximum of the density on a bond between two like atoms of a non-metal or metalloid to those atoms.", "The remaining notes are on the crystal's structure and ground state.", "In a crystal of molecules, the gap in r²SCAN+rVV10 was typically 35 to 45% narrower than by G₀W₀ in our tests."], "structure": {"cell": {"a": 5.119, "b": 6.424, "c": 16.325, "beta": 90.86}, "sites": [["C", "2a", 0.0172, 0, 0.2226], ["C", "2a", 0.0365, 0.6738, 0.8363], ["C", "2a", 0.0967, 0.5151, 0.1151], ["C", "2a", 0.115, 0.0193, 0.9395], ["C", "2a", 0.1347, 0.3432, 0.1652], ["C", "2a", 0.161, 0.1328, 0.543], ["C", "2a", 0.1605, 0.2228, 0.6927], ["C", "2a", 0.1878, 0.3076, 0.6058], ["C", "2a", 0.2435, 0.6832, 0.8924], ["C", "2a", 0.2854, 0.8511, 0.9439], ["C", "2a", 0.3298, 0.8756, 0.6478], ["C", "2a", 0.3546, 0.957, 0.5604], ["C", "2a", 0.3595, 0.0519, 0.7099], ["H", "2a", 0.0365, 0.6593, 0.3008], ["H", "2a", 0.0379, 0.5697, 0.4549], ["H", "2a", 0.0404, 0.4281, 0.5951], ["H", "2a", 0.1472, 0.1525, 0.9791], ["H", "2a", 0.1369, 0.8031, 0.6545], ["H", "2a", 0.1863, 0.194, 0.481], ["H", "2a", 0.2308, 0.6456, 0.1191], ["H", "2a", 0.2978, 0.3356, 0.208], ["H", "2a", 0.3258, 0.8305, 0.5163], ["H", "2a", 0.3348, -0.0047, 0.7724], ["H", "2a", 0.3731, 0.4306, 0.7693], ["H", "2a", 0.3802, 0.3817, 0.6011], ["H", "2a", 0.4492, 0.8486, 0.9864], ["H", "2a", 0.4447, 0.62, 0.2935], ["H", "2a", 0.4742, 0.7535, 0.6603], ["H", "2a", 0.4463, 0.5153, 0.4482], ["O", "2a", 0.2426, 0.9689, 0.2485], ["N", "2a", 0.1881, 0.3872, 0.7534], ["F", "2a", 0.411, 0.5212, 0.8994]], "relaxed_in": "r²SCAN+rVV10", "starting_structure": "a measured one from the Crystallography Open Database"}, "values": {"mean_charges_e": {"C": 0.19, "H": 0.05, "O": -1.25, "N": -1.3, "F": -0.69}, "charges_of_unlike_sites_e": {"C1": 1.55, "C2": 0.0, "C3": -0.02, "C4": -0.03, "C5": -0.02, "C6": 0.02, "C7": 0.39, "C8": 0.01, "C9": 0.46, "C10": 0.01, "C11": 0.02, "C12": 0.03, "C13": 0.01, "H1": 0.03, "H2": -0.02, "H3": 0.01, "H4": 0.07, "H5": -0.01, "H6": 0.0, "H7": 0.07, "H8": 0.09, "H9": 0.0, "H10": 0.01, "H11": 0.49, "H12": 0.0, "H13": 0.09, "H14": 0.01, "H15": 0.01, "H16": -0.02}, "mean_basin_volumes_Å3": {"C": 8.9, "H": 6.4, "O": 18.0, "N": 12.9, "F": 15.4}}, "ground_state": {"method": "r²SCAN+rVV10", "program": "our DFT code", "energy_above_hull_meV_per_atom": 151, "magnetic_order": "none"}, "run_times": {"this_property": ["Our DFT code, r²SCAN+rVV10 single point with Bader charges (64 atoms, 72 k-points): 36 s on 16 vCPUs (AMD EPYC)."]}}